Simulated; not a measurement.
{"formula": "ScPd3", "space_group": "Pm-3m", "property": "shifts of the vibrations at Γ with pressure", "method": {"name": "harmonic modes at Γ, from force constants by perturbation theory in r²SCAN, in cells with 2% less and more volume, with the shape and atoms relaxed", "program": "The DFT code, with our own scripts for the modes and their slopes", "known_error": "In our only test on a metal, Sb, the slope was nearly twice the measured one, while in 14 insulators without moments, half of 62 measured slopes, all under 10 cm⁻¹ per GPa, were met within 0.4."}, "notes": ["A Grüneisen parameter is −d ln ν/d ln V, and a slope is that times the frequency over the bulk modulus, both at zero pressure and 0 K.", "In our tests, two codes' Grüneisen parameters differed by up to 0.15 for lines above 170 cm⁻¹, and mostly by up to 0.4 for those from 90 to 150, and none under 90 was compared. For a line near 90 cm⁻¹ that pressure softens fast, they were −5.9 and −4.4.", "In our tests on 20 non-magnetic metals in r²SCAN, 1.5 times the k-points along each axis changed the highest line's Grüneisen parameter by 3% or less in 18, and by 10 and 14% in the other two.", "The k-points can move a metal's low modes far: in our tests a denser mesh raised one by half in one metal, and made a large imaginary one real in another."], "caution": "Some of these results are doubtful; see the notes after them.", "structure": {"cell": {"a": 3.974}, "sites": [["Sc", "1a", 0, 0, 0], ["Pd", "3c", 0, 0.5, 0.5]], "relaxed_in": "r²SCAN", "starting_structure": "a measured one from the Crystallography Open Database"}, "values": {"highest_mode_slope_cm-1_per_GPa": 3.6, "highest_mode_gruneisen_parameter": 2.79, "least_gruneisen_parameter_of_modes_from_50_cm-1": 2.4, "modes": [{"frequency_cm-1": 130, "symmetry": "T2u", "allowed_in": "neither Raman nor infrared", "gruneisen_parameter": 2.4, "slope_cm-1_per_GPa": 2.0, "kinetic_energy_and_motion": "Pd 100%"}, {"frequency_cm-1": 156, "symmetry": "T1u", "allowed_in": "infrared", "gruneisen_parameter": 2.5, "slope_cm-1_per_GPa": 2.5, "kinetic_energy_and_motion": "Pd 53%, Sc 47%"}, {"frequency_cm-1": 204, "symmetry": "T1u", "allowed_in": "infrared", "gruneisen_parameter": 2.79, "slope_cm-1_per_GPa": 3.6, "kinetic_energy_and_motion": "Pd 60%, Sc 40%"}], "bulk_modulus_GPa": 159}, "ground_state": {"method": "r²SCAN", "program": "dft", "energy_above_hull_meV_per_atom": 0, "magnetic_order": "none"}, "notes_on_the_results": {"notes": ["If it's really a metal, free electrons largely hide the infrared lines.", "A separate calculation of its harmonic spectrum, by frozen waves, found no imaginary mode at its own wavevectors."]}, "run_times": {"this_property": ["r²SCAN relaxation in a fixed cell, 3 runs (4 atoms, 3,456 k-points, 1 step): 11 s each on 4 vCPUs (AMD EPYC), summing to 33 s.", "r²SCAN DFPT Γ-point phonons with their ground state, 3 runs (4 atoms, 3,456 k-points): 2.7 to 2.9 min each on 16 vCPUs (AMD EPYC), summing to 8.4 min.", "Together these used 2.3 vCPU-hours."]}}